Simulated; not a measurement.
{"solid": "Ti5Si3", "about": "A crystal that was tested as a rival to conductors in their atomic layer deposition. It may be unstable, or no solid at these temperatures. It was relaxed from a database's structure, with no shaking. No other forms were searched, so this needn't be the lowest or the usual one.", "method": "Plane-wave PAW DFT, with no Hubbard U or spin–orbit coupling. rev-vdW-DF2 made the structures, and the other functionals are single points on those. Each energy had a search for lower electronic states, and is extrapolated to no smearing. optB88-vdW is close kin to rev-vdW-DF2, so their agreement shows little, and RPBE has no dispersion, which leaves layered and molecular crystals strained or unbound. Every functional's thermal terms come from rev-vdW-DF2's harmonic phonons (by phonopy), at a fixed volume, with no electronic, magnetic or configurational entropy. Melting, sublimation and other changes of phase are ignored.", "lab_check": "Against 26 measured enthalpies of formation of silicides and aluminides, the mean absolute error was 0.032 eV an atom (5.9% of the mean size) in rev-vdW-DF2, 0.046 (8.6%) in r²SCAN+rVV10, 0.049 (9.1%) in optB88-vdW and 0.026 (4.8%) in RPBE. In rev-vdW-DF2, 226 differences between them of over 0.1 eV an atom (0.29 on average) were 15% off, and 100% had the right sign. So rev-vdW-DF2 met our pass mark (0.07 eV an atom and 15%, with differences under 50% off and 85% right in sign). Other solids weren't checked.", "formation_in_eV_an_atom": {"from": "solid Ti and solid Si", "static_energy": {"rev-vdW-DF2": -0.765, "r²SCAN+rVV10": -0.832, "optB88-vdW": -0.712, "RPBE": -0.754}, "agreement_on_that": "The methods agree on the sign, and range over 0.12 eV an atom, or 16% of their mean.", "enthalpy_at_298_K": {"rev-vdW-DF2": -0.764, "r²SCAN+rVV10": -0.831, "optB88-vdW": -0.711, "RPBE": -0.753}, "free_energy_at_200_°C": {"rev-vdW-DF2": -0.745, "r²SCAN+rVV10": -0.813, "optB88-vdW": -0.692, "RPBE": -0.735}, "free_energy_at_300_°C": {"rev-vdW-DF2": -0.741, "r²SCAN+rVV10": -0.809, "optB88-vdW": -0.688, "RPBE": -0.731}, "free_energy_at_400_°C": {"rev-vdW-DF2": -0.737, "r²SCAN+rVV10": -0.805, "optB88-vdW": -0.684, "RPBE": -0.727}}, "in_rev-vdW-DF2": {"space_group": "P6_3/mcm (193)", "volume_in_Å³_an_atom": 15.31, "shortest_distances_in_Å": {"Si–Si": 3.02, "Si–Ti": 2.556, "Ti–Ti": 2.552}, "structure": {"cell": {"a_Å": 7.444, "b_Å": 7.444, "c_Å": 5.105, "alpha": 90.0, "beta": 90.0, "gamma": 120.0}, "fractional_positions": "Ti 0.3333 0.6667 0.5000; Ti 0.6667 0.3333 0.0000; Ti 0.6667 0.3333 0.5000; Ti 0.3333 0.6667 0.0000; Ti 0.2496 0.0000 0.7500; Ti 0.2496 0.2496 0.2500; Ti 0.0000 0.7504 0.2500; Ti 0.0000 0.2496 0.7500; Ti 0.7504 0.7504 0.7500; Ti 0.7504 0.0000 0.2500; Si 0.6084 0.0000 0.7500; Si 0.6084 0.6084 0.2500; Si 0.0000 0.3916 0.2500; Si 0.0000 0.6084 0.7500; Si 0.3916 0.3916 0.7500; Si 0.3916 0.0000 0.2500"}, "phonons": {"atoms_in_the_supercell": 48, "highest_in_cm⁻¹_with_no_LO–TO_splitting": 440, "zero_point_energy_in_eV_an_atom": 0.048, "entropy_at_298_K_in_J/K_a_mole_of_formula_units": 181.5}}, "run_times": ["rev-vdW-DF2 relaxation of a crystal (16 atoms): 8 s on 16 vCPUs (AMD EPYC).", "rev-vdW-DF2 single point, with a search for lower electronic states (16 atoms): 49 s on 16 vCPUs (AMD EPYC).", "r²SCAN+rVV10 single point, with a search for lower electronic states (16 atoms): 78 s on 16 vCPUs (AMD EPYC).", "optB88-vdW single point, with a search for lower electronic states (16 atoms): 61 s on 16 vCPUs (AMD EPYC).", "RPBE single point, with a search for lower electronic states (16 atoms): 44 s on 16 vCPUs (AMD EPYC).", "rev-vdW-DF2 forces for phonopy's finite displacements, in the DFT code (48 atoms): 122 s on 16 vCPUs (AMD EPYC)."]}